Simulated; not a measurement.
{"step": "Mo(CH3)Cl* → MoCl* + CH3*", "face": "Mo(321)", "about": "Part of a network of reactions for the thermal atomic layer deposition of Mo on itself. The slab was cut from the crystal at rev-vdW-DF2's lattice (a = 3.149 Å), and is 8.2 Å thick, with its lowest 45% of atoms held. It has narrow (110) terraces, between close-packed steps. In rev-vdW-DF2's tests of this slab with Cl, CO and an adatom, a finer k-mesh than the energies' moved an energy of adsorption by up to 0.02 eV (0.9%), a wider cell (where the site was the same) by 0.010 eV (0.5%), and more held layers by 0.007 eV (0.4%), where the percentages are of those energies' mean size.", "method": "Plane-wave PAW DFT in our DFT code. rev-vdW-DF2 made the structures and vibrations, from starts that learned potentials proposed, and r²SCAN+rVV10, optB88-vdW and RPBE are single points on those structures. optB88-vdW is close kin to rev-vdW-DF2, so their agreement shows little, and RPBE has no dispersion, so it binds large fragments too weakly. A star marks what is adsorbed. Each fragment is alone in its cell on a clean face, where a film that grows is crowded and rough. Energies are electronic, with no zero-point energy unless they say so. The slab is Mo66, with its lowest 30 atoms held, in a cell of 1.11 nm² by 25 Å, with a dipole correction. Its k-mesh is 2×2 shifted for structures and 3×3 for energies, which are extrapolated from a Gaussian smearing of 0.2 eV. Each energy had a search for lower electronic states. rev-vdW-DF2's also tested for a magnet, and the other methods have spin only where it found one. Wavenumbers are with the slab held still, so by the reduced mass the stretch of a bond to one of its atoms is too low, by up to about half where that atom is much the lighter. Reactants and products are each at their lowest found, and apart, from runs that aren't among those timed here. Atoms count as bonded within 1.22 times the sum of their covalent radii plus 0.1 Å, and hollows of different stacking aren't told apart.", "search": "The learned potential PET-MAD began 18 scans and 40 guesses with the bonds half made, and refined the lowest, which it also tried at 24 other places. Another learned potential climbed from 32 copies of the lowest tops. DFT tried 3 of the lowest paths, and a lower one may exist. Moves between sites and conformers are taken to be faster than the step. One calculator jumped between all these structures, which is the likely cause of any warning on its trajectory's energy.", "known_errors": ["Against 15 barriers of small molecules on Ru, Rh, Ir and NiAl, derived from measurements (three are those of functionals that match molecular beams, one of them RPBE), the mean absolute error was 0.41 eV (46% of the mean size) in rev-vdW-DF2, 0.50 (55%) in r²SCAN+rVV10, 0.35 (39%) in optB88-vdW and 0.16 (18%) in RPBE. On average rev-vdW-DF2 put the 7 from the gas 0.56 eV (77%) too low, the 5 splittings on the surface 0.29 eV (31%) too low and the 3 recombinations 0.28 eV (22%) too high. In rev-vdW-DF2, 29 differences between them of over 0.2 eV (0.87 on average) were 58% off, and 86% had the right sign. So rev-vdW-DF2 missed our pass mark (0.2 eV and 25%, with differences under 50% off and 85% right in sign). RPBE met it. Trends between faces are barely tested. No measured case had a halogen, a precursor or a large ligand, or was on Mo or a silicide.", "In all 26 whole reactions that were checked against tabulated enthalpies (of metal halides, carbonyls and RuO₄), all four methods put the way from the gaseous precursor to the film too far uphill, by a mean 1.6 to 1.9 eV a molecule (47% to 57% of the mean size). Their spread doesn't show this error, and how it's shared among the steps is unknown.", "A random 162 steps were searched again on PET-MAD alone, about three times as hard and from another seed. In rev-vdW-DF2 its top was over 0.1 eV lower (about 14% of a typical barrier) in 24, and that much higher in 11. Only 10 of the lower ones were converged saddles that lead to the products, and those were at most 0.5 eV lower.", "As a test of the program alone, VASP made r²SCAN+rVV10 single points on the same structures for 1099 steps of smaller fragments without spin. Its barriers differed from our DFT code's by a mean 0.004 eV (0.6% of their mean size), and by at most 0.03."], "outcome": "The top is a saddle that was converged on DFT's forces, with a negative curvature along its mode. DFT relaxations from its two sides gave the structures before and after it. Those could stop at 0.05 eV/Å, so either may be a shelf and no true minimum.", "top_above_the_reactants_eV": {"rev-vdW-DF2": 0.21, "r²SCAN+rVV10": 0.2, "optB88-vdW": 0.19, "RPBE": 0.18, "range": "0.03 eV, 15% of their mean size (0.02 eV without RPBE)"}, "reaction_energy_eV": {"rev-vdW-DF2": -0.39, "r²SCAN+rVV10": -0.48, "optB88-vdW": -0.4, "RPBE": -0.53, "range": "0.14 eV, 31% of their mean size (0.09 eV without RPBE)", "signs": "agree"}, "rates": {"about": "By transition-state theory, at kT/h over the highest in free energy of the top and the two sides, with no tunnelling, diffusion or count of equivalent paths. Where two fragments meet, a constant is per site, and is to be multiplied by both coverages. The adsorbate's atoms vibrate harmonically on a rigid slab, with imaginary modes and those under 50 cm⁻¹ raised to that, which understates the entropy of what is loosely bound.", "°C": [200, 300, 400], "forward": {"rev-vdW-DF2_zero_point_change_to_the_top_eV": -0.01, "rev-vdW-DF2_prefactor_over_the_top_at_300_°C_per_s": "6.6e+12", "log10_rate_constant_per_s": {"rev-vdW-DF2": [10.7, 11.1, 11.4], "r²SCAN+rVV10": [10.9, 11.2, 11.5], "optB88-vdW": [10.9, 11.3, 11.5], "RPBE": [11.0, 11.3, 11.6], "range": [0.3, 0.2, 0.2], "range_without_RPBE": [0.2, 0.2, 0.1]}}, "backward": {"rev-vdW-DF2_zero_point_change_to_the_top_eV": -0.02, "rev-vdW-DF2_prefactor_over_the_top_at_300_°C_per_s": "3.3e+12", "log10_rate_constant_per_s": {"rev-vdW-DF2": [6.3, 7.4, 8.2], "r²SCAN+rVV10": [5.5, 6.8, 7.6], "optB88-vdW": [6.5, 7.5, 8.3], "RPBE": [5.2, 6.5, 7.4], "range": [1.3, 1.0, 0.9], "range_without_RPBE": [1.0, 0.7, 0.7]}}}, "in_rev-vdW-DF2": {"apart": {"Mo(CH3)Cl*": "Mo to 6 Mo; C to 2 Mo; Cl to 1 Mo", "MoCl*": "Mo to 6 Mo; Cl to 2 Mo", "CH3*": "C to 2 Mo"}, "along_the_path": {"before": {"eV_against_the_top_on_the_structures_mesh": -0.14, "parting_Mo1–C2_Å": 2.41, "bonded": "Mo to 6 Mo; C to 1 Mo; Cl to 2 Mo"}, "top": {"eV_against_the_top_on_the_structures_mesh": 0.0, "parting_Mo1–C2_Å": 2.91, "bonded": "Mo to 6 Mo; C to 1 Mo; Cl to 2 Mo"}, "after": {"eV_against_the_top_on_the_structures_mesh": -0.16, "parting_Mo1–C2_Å": 3.74, "bonded": "Mo to 6 Mo; C to 3 Mo; Cl to 2 Mo"}}, "at_the_top": {"bonds_to_the_slab_Å": {"Mo1–Mo(s)": [2.4, 2.58, 2.75, 2.85, 3.01, 3.04], "C2–Mo(s)": [2.25], "Cl6–Mo(s)": [2.53, 2.58]}, "own_bonds_Å": {"C2–H3": 1.13, "C2–H4": 1.1, "C2–H5": 1.13, "Mo1–Cl6": 2.62}, "bader_charge_e": -0.94, "bader_charges_e": {"Mo1": 0.19, "C2": -0.4, "H3": -0.05, "H4": 0.01, "H5": -0.05, "Cl6": -0.63}, "work_function_eV": {"clean": 4.45, "with_it": 4.35}, "d_band_centre_of_the_bonded_atoms_when_clean_eV": -0.2, "largest_move_of_a_slab_atom_Å": 0.12, "wavenumbers_cm-1": "128i 93 101 115 134 141 212 244 279 391 541 584 1196 1325 1344 2648 2673 2953", "structure_Å": "Mo1 0.00 0.00 0.69; C2 -0.17 2.77 1.56; H3 0.43 3.59 2.04; H4 -1.22 2.96 1.86; H5 0.18 1.89 2.17; Cl6 -1.60 -1.45 2.18; Mo(s) -0.88 0.03 -1.53; Mo(s) 1.14 -1.85 -1.39; Mo(s) 2.11 0.56 -0.69; Mo(s) 0.09 2.40 -0.65; Mo(s) -2.89 -0.72 0.06; Mo(s) -0.83 -2.65 0.09"}}, "run_times": ["a search for a fragment's poses with the learned potential PET-MAD (72 atoms): 484 s on 16 vCPUs (Intel Xeon).", "a search for a step's saddles with the learned potential PET-MAD (72 atoms): 654 s on 16 vCPUs (AMD EPYC).", "rev-vdW-DF2 search for a saddle and its ends in our DFT code, with the learned potential PET-MAD choosing the steps, 2 runs (72 atoms): 485 to 975 s each on 16 vCPUs (AMD EPYC, Intel Xeon).", "rev-vdW-DF2 relaxation of a slab in our DFT code (66 atoms): 29 s on 16 vCPUs (AMD EPYC).", "rev-vdW-DF2 single point on a slab in our DFT code, with a search for lower electronic states, 3 runs (66 to 72 atoms): 16 to 367 s each on 16 vCPUs (AMD EPYC).", "r²SCAN+rVV10 single point on a slab in our DFT code, with a search for lower electronic states, 2 runs (66 to 72 atoms): 117 to 421 s each on 16 vCPUs (AMD EPYC, Intel Xeon).", "optB88-vdW single point on a slab in our DFT code, with a search for lower electronic states, 2 runs (66 to 72 atoms): 36 to 202 s each on 16 vCPUs (AMD EPYC, Intel Xeon).", "RPBE single point on a slab in our DFT code, with a search for lower electronic states, 2 runs (66 to 72 atoms): 34 to 162 s each on 16 vCPUs (AMD EPYC, Intel Xeon).", "searches for saddles and their ends with a learned potential, and not DFT (72 atoms): 17 s on one shared H100.", "rev-vdW-DF2 force constants of an adsorbate by finite differences in our DFT code (72 atoms): 1,121 s on 16 vCPUs (Intel Xeon)."]}